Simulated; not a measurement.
{"film": "amorphous In–Ga oxide (In:Ga = 2:1)", "defect": "an oxygen vacancy", "method": "Plane-wave PAW DFT in VASP 6.6.1, with the potentials In_d, Ga_d_GW, Zn, O and H, at 450 eV, in a periodic amorphous cell of about 72 metal atoms, made self-consistent at the one k-point (¼, ¼, ¼). Each run begins with a rough one in PBEsol, which in a charged cell gives a BRMIX warning, as it starts from neutral atoms. Every run is a single point at a structure that r²SCAN relaxed in our DFT code, in a cell that a learned potential had quenched. A defect's structure is a minimum from a search about one site. It needn't be the lowest there, nor its charge the stable one. The cell has one defect for about 100 O, and a uniform background cancels any charge. Its O are matched to the perfect film's by the least movement, which also names any vacant site, and a distance from the defect is from the nearest of that site and its H. The O K edge is the absorption of X-rays by one O's 1s electron, in the dipole approximation, as the mean of three polarisations. The cell is made self-consistent, without spin, with a whole 1s electron or half of one taken from that O and from the cell, in the meta-GGA r²SCAN or LAK. With that density held, the empty levels are found at four special k-points. A line's energy is its level, plus the cost in total energy of the whole hole in the same functional, plus one constant for each method, which puts crystalline ZnO's highest peak at 537.6 eV, the median of seven published spectra, which span 1.1 eV. Lines are Gaussians, 1 eV wide at half height, and there are no vibrations or excitations of a second electron. Everything is for 528 to 548 eV. The edge is where the cross-section first reaches 0.25 Mb, the mean energy is weighted by it, and a peak is a maximum that stands out by 3% of the highest. An initial-state shift is the depth of r²SCAN's 1s level with no hole, less the mean in the perfect cell. For that, the levels of the half of the atoms that lie furthest from the defect are aligned with the perfect cell's. The O is the hydroxyl's, or at a vacancy the one within 4 Å whose level the vacancy changes most, up or down. It's compared with the O at the same site of the perfect film. A film's spectrum would be the mean over all its O. The initial-state shifts aren't corrected for the charged defect's periodic images or background. In, Ga and Zn count as bonded to O within 2.65, 2.35 and 2.5 Å, and to H within 2.45, 2.2 and 2.25, and H to O within 1.3.", "film's_making": "The film is modelled by 8 cubic, periodic and stoichiometric cells of 180 atoms, with no surface and no hydrogen of their own. A learned potential cooled each from a melt, at 10 K/ps from 1,900 to 700 K, at no pressure. r²SCAN relaxed the cells to zero pressure, though a cube keeps a shear stress of about 1 GPa, and aged them: it put a vacancy (neutral, and +2) or a proton at each O, or a hydride beside each metal atom, relaxed, undid that and relaxed again, and kept any form that was over 0.04 eV lower with no O–O or metal–metal bond. A wider search can still find lower ones. A sputtered or ALD film isn't made so, and its structure may differ.", "known_errors": "At three sites in r²SCAN with a whole hole, a 3×3×3 mesh in place of the four k-points changed the cross-section by 1% on average, and moved the edge and peaks by at most 0.1 eV, though a faint peak can come or go. No larger cell was tried, and no second code has repeated a spectrum.", "lab_check": "Six measured peaks of crystalline β-Ga₂O₃, In₂O₃ and Mg(OH)₂ were compared with our nearest ones. On the scale that we had fixed beforehand, from the highest peaks of ZnO and MgO, r²SCAN's with a whole hole were 1.0 eV off on average, or 30% of the peaks' spacing, which misses our bar of 15%. That matched different peaks of MgO, so after seeing the spectra we set the scale here on ZnO alone. On it the miss is 0.5 eV (15%) with a whole hole in either functional, which is no fresh test. Half a hole does as well on the oxides, but gives no separate first peak in the hydroxide. The heights weren't checked, and we found no measured spectrum of a film like these or of a defect.", "series": "O K edges: oxygen vacancies in amorphous In–Ga oxide (In:Ga = 2:1)", "cell": {"name": "cell 7, site 164", "atoms_with_no_defect": "In48 Ga24 O108", "side_Å": 13.21, "film's_density_g/cm³": 6.44}, "charge": "+2", "metals_about_the_vacant_site_in_the_perfect_film": "InGa2", "atoms_within_4_Å_of_the_defect_or_described_below,_by_their_numbers_in_this_cell,_xyz_in_Å": "the vacant site: 0.00 0.00 0.00; O 117: 1.88 0.30 -1.69; Ga 58: 1.14 -2.25 0.59; In 28: -0.95 1.24 2.20; O 128: -2.58 0.42 1.00; O 92: 0.71 -2.42 -1.26; O 101: 2.55 -1.07 0.67; In 1: -1.42 -1.86 -1.71; Ga 62: 1.31 2.01 -1.71; O 83: 0.18 -2.03 2.14; O 153: 1.02 1.79 2.30; O 75: -0.40 2.21 -2.23; O 114: -1.00 2.93 0.82; O 148: -0.56 -0.67 -3.19; O 132: -1.88 -2.82 0.23; Ga 64: 3.35 -0.32 -0.80; In 26: 1.50 -1.28 -3.18; O 98: 2.04 3.11 -0.40; In 29: -3.37 -1.51 1.06; O 85: -3.35 -0.88 -1.73", "about_this_form": ["The film doesn't go back once this defect is undone, so its changes include a lasting rearrangement."], "O": "atom 117", "is": "the most changed O within 4 Å", "neighbours_(and_how_many_O_each_metal_has)": "Ga at 1.80 Å (4 O), Ga at 1.82 Å (4 O), In at 2.20 Å (6 O)", "from_the_defect_Å": 2.54, "in_the_perfect_film": "Ga at 1.87 Å (4 O), Ga at 1.95 Å (4 O), Ga at 1.97 Å (5 O), In at 2.44 Å (6 O)", "moved_from_there_Å": 0.36, "initial-state_shift_in_r²SCAN_eV": 0.23, "of_which_the_change_from_the_perfect_film_eV": -0.5, "absorption_in_the_perfect_film": {"cross-section_in_Mb_at_every_0.5_eV_from_528_eV": {"r²SCAN, whole hole": "0.00 0.00 0.00 0.00 0.00 0.00 0.00 0.01 0.05 0.13 0.28 0.47 0.69 0.86 0.99 1.01 0.88 0.83 0.95 1.01 1.05 1.16 1.20 1.05 0.91 0.78 0.60 0.40 0.31 0.31 0.30 0.30 0.31 0.30 0.28 0.28 0.26 0.25 0.25 0.26 0.29", "r²SCAN, half a hole": "0.00 0.00 0.00 0.00 0.00 0.00 0.01 0.04 0.09 0.17 0.27 0.39 0.52 0.70 0.90 0.92 0.80 0.80 0.96 1.08 1.17 1.31 1.34 1.29 1.36 1.36 0.98 0.60 0.48 0.44 0.41 0.42 0.40 0.37 0.37 0.33 0.30 0.29 0.30 0.32 0.35", "LAK, whole hole": "0.00 0.00 0.00 0.00 0.00 0.00 0.00 0.01 0.05 0.14 0.28 0.47 0.67 0.81 0.93 0.97 0.88 0.86 0.94 0.91 0.95 1.11 1.17 1.02 0.87 0.76 0.61 0.42 0.31 0.30 0.31 0.30 0.30 0.29 0.27 0.27 0.26 0.24 0.24 0.25 0.28"}, "peaks_in_eV_(and_Mb)": {"r²SCAN, whole hole": "535.3 (1.03), 538.8 (1.21)", "r²SCAN, half a hole": "535.3 (0.94), 538.8 (1.35), 540.3 (1.40)", "LAK, whole hole": "535.3 (0.98), 538.8 (1.17)"}, "edge_eV": {"r²SCAN, whole hole": 532.92, "r²SCAN, half a hole": 532.92, "LAK, whole hole": 532.9}, "mean_energy_eV": {"r²SCAN, whole hole": 538.75, "r²SCAN, half a hole": 539.24, "LAK, whole hole": 538.76}}, "absorption_with_the_defect": {"cross-section_in_Mb_at_every_0.5_eV_from_528_eV": {"r²SCAN, whole hole": "0.00 0.00 0.00 0.00 0.00 0.00 0.01 0.03 0.12 0.31 0.52 0.70 0.78 0.80 0.91 0.85 0.65 0.71 0.90 0.96 0.86 0.84 0.92 0.87 0.71 0.57 0.55 0.49 0.42 0.41 0.42 0.41 0.41 0.38 0.33 0.30 0.28 0.27 0.26 0.28 0.32", "r²SCAN, half a hole": "0.00 0.00 0.00 0.00 0.00 0.01 0.03 0.07 0.17 0.27 0.40 0.53 0.61 0.76 0.92 0.83 0.67 0.79 0.96 0.96 0.93 1.03 1.14 1.11 0.93 0.85 0.78 0.63 0.57 0.57 0.57 0.57 0.53 0.44 0.39 0.36 0.33 0.31 0.31 0.34 0.39", "LAK, whole hole": "0.00 0.00 0.00 0.00 0.00 0.00 0.01 0.04 0.15 0.36 0.55 0.70 0.75 0.77 0.85 0.78 0.65 0.74 0.86 0.88 0.80 0.81 0.89 0.86 0.71 0.57 0.53 0.47 0.38 0.38 0.40 0.40 0.39 0.38 0.33 0.29 0.28 0.26 0.25 0.27 0.31"}, "peaks_in_eV_(and_Mb)": {"r²SCAN, whole hole": "535.1 (0.92), 537.4 (0.96), 539.1 (0.92)", "r²SCAN, half a hole": "535.1 (0.93), 537.2 (0.98), 539.2 (1.15)", "LAK, whole hole": "535.1 (0.86), 537.3 (0.89), 539.1 (0.90), 543.0 (0.40)"}, "edge_eV": {"r²SCAN, whole hole": 532.36, "r²SCAN, half a hole": 532.4, "LAK, whole hole": 532.26}, "mean_energy_eV": {"r²SCAN, whole hole": 538.79, "r²SCAN, half a hole": 539.24, "LAK, whole hole": 538.75}}, "change_from_the_perfect_film_eV": {"edge": {"r²SCAN, whole hole": -0.56, "r²SCAN, half a hole": -0.53, "LAK, whole hole": -0.64}, "mean energy": {"r²SCAN, whole hole": 0.04, "r²SCAN, half a hole": 0.0, "LAK, whole hole": -0.01}}, "run_times": ["r²SCAN ground state, with core levels and field gradients, in VASP, 2 runs (179 to 180 atoms): 629 to 745 s each on 16 vCPUs (AMD EPYC).", "r²SCAN single point with a core hole, and its absorption at that density, in VASP, 2 runs (179 to 180 atoms): 2,782 to 3,428 s each on 16 vCPUs (AMD EPYC).", "r²SCAN single point with half a core hole, and its absorption at that density, in VASP, 2 runs (179 to 180 atoms): 2,791 to 3,264 s each on 16 vCPUs (Intel Xeon).", "LAK single point with a core hole, and its absorption at that density, in VASP, 2 runs (179 to 180 atoms): 2,894 to 3,102 s each on 16 vCPUs (AMD EPYC).", "LAK ground state, with core levels and field gradients, in VASP, 2 runs (179 to 180 atoms): 754 to 1,087 s each on 16 vCPUs (AMD EPYC)."]}